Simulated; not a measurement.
{"formula": "Bi6Ti3MoO18", "space_group": "P1", "property": "refractive index and optical absorption", "method": {"name": "r²SCAN by independent particles, moved to HSE06's gap, without excitons, local fields, phonons or spin–orbit coupling", "program": "dft", "known_error": "In our tests on 54 crystals with direct gaps over 1.2 eV, it missed the refractive index measured below the gap by 3% on average, while Abbe numbers were about a quarter too high, and absorption near the edge was often only half the measured."}, "notes": ["If p, d or f levels of Bi form a band edge, spin–orbit coupling mixes them, which can brighten a weak or forbidden transition, though not one that parity forbids, and can shrink the spread between polarisations.", "The onsets share the error of HSE06's gap. In our tests on 25 oxides of early transition metals to which it gave 2 to 4 eV, HSE06 missed the measured gap, mostly an edge of absorption, by 0.4 eV on average, and was usually too wide.", "Coordinates of k are in the reciprocal axes of the conventional cell."], "structure": {"cell": {"a": 5.38, "b": 5.434, "c": 12.857, "alpha": 90.22, "beta": 101.76, "gamma": 89.95}, "sites": [["Bi", "1a", 0, 0, 0], ["Bi", "1a", 0.0545, 0.4996, 0.2022], ["Bi", "1a", 0.2609, 0.5013, 0.5866], ["Bi", "1a", 0.4579, 0.5191, -0.0007], ["Bi", "1a", 0.5963, 0.0157, 0.2058], ["Bi", "1a", 0.7419, 0.0021, 0.591], ["Ti", "1a", 0.1697, 0.9506, 0.4245], ["Ti", "1a", 0.3489, 0.9668, 0.775], ["Ti", "1a", 0.6781, 0.4482, 0.4249], ["Mo", "1a", 0.8446, 0.455, 0.7784], ["O", "1a", 0.0402, 0.697, 0.7415], ["O", "1a", 0.0539, 0.9522, 0.2866], ["O", "1a", 0.1076, 0.2085, 0.7429], ["O", "1a", 0.2596, 0.7307, 0.1021], ["O", "1a", 0.2782, 0.2347, 0.1023], ["O", "1a", 0.3381, 0.9033, 0.6142], ["O", "1a", 0.3534, 0.9151, 0.917], ["O", "1a", 0.3848, 0.6358, 0.4396], ["O", "1a", 0.4783, 0.1362, 0.4416], ["O", "1a", 0.5641, 0.6299, 0.7829], ["O", "1a", 0.6479, 0.1406, 0.7822], ["O", "1a", 0.6567, 0.4332, 0.2865], ["O", "1a", 0.6953, 0.4066, 0.6119], ["O", "1a", 0.7635, 0.7346, 0.1023], ["O", "1a", 0.7818, 0.2368, 0.1035], ["O", "1a", 0.9192, 0.709, 0.4693], ["O", "1a", 0.9738, 0.21, 0.4705], ["O", "1a", 0.9813, 0.438, 0.918]], "relaxed_in": "r²SCAN", "starting_structure": "a guess, made by putting other elements into another crystal's structure, and relaxing or resizing it with learned potentials"}, "values": {"refractive_index_at_long_wavelengths": 2.42, "electronic_permittivity": 5.85, "refractive_index_at_589_nm": 2.52, "refractive_index_at_589_nm_by_polarisation": {"at 45° from c": 2.48, "at 44° from b": 2.52, "at 6° from a": 2.57}, "birefringence_at_long_wavelengths": 0.073, "birefringence_at_589_nm": 0.09, "abbe_number": 18, "onset_of_direct_absorption_at_1_per_μm_eV": 3.38, "onset_above_band_gap_eV": 0.16, "onset_of_direct_absorption_at_10_per_μm_eV": 3.95, "direct_absorption_at_589_nm_per_μm": 0, "efficiency_of_an_ideal_solar_cell_0.5_μm_thick_by_direct_absorption_percent": 1.6}, "ground_state": {"method": "r²SCAN", "program": "dft", "energy_above_hull_meV_per_atom": 5, "magnetic_order": "none"}, "notes_on_the_results": {"notes": ["Every transition is moved up by 0.88 eV, which makes the least direct gap 3.34 eV, as in HSE06. The band gap in HSE06 is 3.21 eV, and without phonons nothing is absorbed between the two.", "The transition across r²SCAN's least direct gap, at a point near k = (0.21, 0, −0.1), is weak: its Kane energy 2|p|²/m is 0.04 eV, as a mean over polarisations. The first transition at that point whose mean Kane energy is 1 eV or more lies 1.35 eV higher.", "Some polarisation reaches 1 per μm at 3.35 eV, and at 3.60 eV all of them do, a spread of 0.25 eV. The first polarisation lies along a and the last at 39° from c, 75° apart.", "Up to 10 eV, the mean ε₂, smoothed, has a peak of 8.3 at 8.1 eV.", "The remaining notes are on the crystal's structure and ground state.", "Without spin–orbit coupling, a wide gap in r²SCAN of an oxide of Bi is typically within about 10% of the measured edge of absorption."]}, "run_times": {"this_property": ["HSE06 single point with band energies (28 atoms, 30 k-points, bands at 9 k-points): 2.1 min on 16 vCPUs (AMD EPYC).", "r²SCAN single point with independent-particle optics, 2 runs (28 atoms, 48 k-points): 29 s (1 k-point for the optics, 60 empty bands) and 9.0 min (101 empty bands) on 16 vCPUs (AMD EPYC).", "Together these used 3.1 vCPU-hours."]}}